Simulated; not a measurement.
{"material": "amorphous Zr₄₃Hf₃₇Mg₂₀ oxynitride with 7% N", "family": "amorphous high-κ oxides", "design": {"base": "Zr", "second": "Mg", "second_percent": 20, "third": "Hf", "third_percent": 37, "fourth": null, "fourth_percent": 0, "nitrogen": 7}, "nominal_atomic_percent": {"Hf": 13.51, "Mg": 7.3, "N": 4.44, "O": 59.05, "Zr": 15.7}, "method": "One cell of this glass, which learned potentials quenched from the melt and DFT then relaxed. One cell's values scatter about the glass's. Springs kept the hot anions from pairing. So fast a quench leaves more disorder than a real glass has, and the composition may really crystallise or unmix. VASP then calculated the cells in r²SCAN+rVV10 at one k-point, without spin. A cell counts as relaxed if no force is over 0.15 eV/Å. A learned potential proposes how the ions follow a strain or a field, and directions in which it slides are pinned. That can leave one cell's modulus a fifth too high. The moduli are Voigt's averages, an upper bound. Neighbours are counted within 1.32 times the cation's usual distance to its three nearest anions, and their means are over the cations. The mean bond length averages each kind of bond's median. The formation energy is from the elements' crystals and molecules, whose runs had their own cutoff and k-meshes, with no correction. The electrons' responses are plain r²SCAN's. The spectrum is of independent electrons on a finer mesh, with the empty bands raised by HSE06's shift. Tauc's line is fitted where α is 30,000 to 200,000 per cm, and no gap is given where it ends well below the cells' lowest transitions. The index is at 633 nm, from ε∞ in a finite field, with that spectrum's dispersion.", "check_against_measurements": {"summary": "Against measurements on dense films and bulk glasses of oxides and oxynitrides, this method's mean error, and its root-mean-square error in a change, were: density 1% low and 5% (45 cases); Young's modulus 18% low and 21% (29 cases); index 1% high and 3% (34 cases); dielectric constant κ 3% low and 37% (76 cases); Tauc gap 13% low and 23% (31 cases, and 1 with no value). Over amorphous materials of all sorts, they were 1% high and 2% for 50 bond lengths, and 1% high and 13% for 53 coordination numbers. No formation energy or thermal conductivity was compared.", "properties": {"density": {"bar": "met", "least_change_taken_as_resolved": "12%"}, "Young's modulus": {"bar": "missed, with an error in a change of 21% (23% among films), against a bar of 11% and 64% for predicting no change", "least_change_taken_as_resolved": "26%"}, "refractive index": {"bar": "missed, with an error in a change of 4.1% among films, against a bar of 3.5% and 19% for predicting no change", "least_change_taken_as_resolved": "7%"}, "dielectric constant κ": {"bar": "missed, with an error in a change of 37% (45% among films), against a bar of 15% and 90% for predicting no change", "least_change_taken_as_resolved": "57%"}, "Tauc gap": {"bar": "missed, with an error in a change of 23%, against a bar of 9% and 39% for predicting no change", "least_change_taken_as_resolved": "26%"}, "mean bond length": {"bar": "missed, with an error in a change of 2.7% among films, against a bar of 2% and 22% for predicting no change", "least_change_taken_as_resolved": "4%"}, "mean coordination number": {"bar": "missed, with an error in a change of 13% (15% among films), against a bar of 10% and 69% for predicting no change", "least_change_taken_as_resolved": "17%"}}}, "known_limit": "In the comparison with measurements, five of nine films with much La or Zr had a calculated κ of 1.6 to 1.8 times the measured one, though two of LaLuO₃ had a third too little. So a rise in κ that comes from adding either may not be real.", "atoms_in_the_cell": {"Hf": 13, "Mg": 7, "N": 4, "O": 57, "Zr": 15}, "density_g_per_cm3": 6.958, "mean_coordination": 6.171, "mean_bond_length_angstrom": 2.115, "formation_energy_ev_per_atom": -3.417, "static_dielectric_constant": 22.964, "refractive_index": 2.164, "tauc_gap_ev": 4.415, "electronic_dielectric_constant": 4.513, "hse06_gap_between_levels_at_gamma_ev": 4.933, "failures": ["It gave no elastic constants. They came out unstable, which this method's noise can cause."], "structure_from_the_learned_potential": {"cubic_cell_side_angstrom": 10.557, "positions_angstrom": {"Hf": [[1.722, 8.417, 4.53], [4.331, 5.84, 7.78], [2.322, 5.297, 5.144], [4.88, 1.389, 6.229], [0.588, 9.933, 10.395], [0.086, 2.375, 7.761], [10.018, 3.951, 4.296], [1.576, 1.347, 4.31], [1.5, 3.005, 1.057], [6.305, 9.313, 3.828], [6.96, 6.604, 9.294], [4.098, 3.43, 2.826], [1.33, 5.489, 9.163]], "Mg": [[9.642, 5.623, 7.075], [0.315, 6.871, 2.121], [2.454, 10.189, 7.1], [5.877, 1.107, 9.842], [5.929, 4.072, 0.426], [5.089, 6.698, 4.823], [7.734, 9.387, 10.055]], "N": [[9.302, 5.595, 2.845], [1.89, 9.328, 8.881], [7.893, 8.284, 2.998], [3.243, 8.569, 0.993]], "O": [[7.77, 8.08, 8.272], [4.834, 2.266, 8.113], [10.294, 0.435, 4.086], [2.721, 4.939, 7.072], [5.26, 7.624, 8.293], [1.681, 3.41, 4.585], [0.473, 5.606, 0.454], [8.682, 10.066, 6.541], [9.786, 0.457, 1.088], [0.091, 3.281, 2.469], [4.846, 2.665, 4.623], [8.081, 5.265, 8.278], [0.213, 8.664, 1.392], [6.148, 3.715, 2.686], [6.859, 2.496, 6.24], [10.345, 0.827, 9.062], [7.215, 0.502, 0.661], [3.023, 0.82, 5.524], [6.881, 2.787, 9.78], [4.041, 5.196, 3.927], [9.589, 9.034, 9.568], [5.557, 4.983, 9.102], [5.15, 5.749, 1.223], [2.251, 9.972, 3.388], [7.632, 5.44, 0.43], [9.187, 7.389, 6.301], [2.371, 3.528, 9.759], [6.244, 8.151, 5.482], [0.29, 4.289, 7.91], [10.385, 8.125, 3.884], [6.992, 0.048, 8.684], [5.087, 7.755, 3.009], [0.278, 6.858, 8.229], [5.636, 5.088, 6.384], [1.01, 9.246, 6.192], [4.243, 0.113, 10.164], [8.166, 2.757, 3.976], [10.214, 2.262, 5.765], [1.973, 6.759, 3.229], [8.212, 2.808, 1.302], [0.341, 5.601, 5.193], [8.677, 2.475, 8.122], [10.324, 3.086, 10.408], [2.754, 4.467, 1.712], [2.638, 1.89, 2.643], [6.795, 7.904, 0.31], [6.307, 0.14, 5.515], [7.789, 0.276, 3.485], [1.974, 1.524, 7.719], [3.17, 7.223, 5.555], [4.869, 2.357, 1.1], [5.227, 0.134, 2.716], [8.502, 4.808, 5.504], [6.794, 5.981, 3.974], [4.476, 10.123, 7.386], [3.07, 6.544, 9.314], [1.987, 1.063, 0.378]], "Zr": [[3.148, 1.771, 9.227], [9.339, 4.501, 1.129], [8.447, 1.064, 5.349], [9.544, 9.701, 2.681], [6.882, 6.68, 1.98], [6.849, 1.717, 2.273], [3.588, 6.737, 1.949], [3.62, 8.681, 9.503], [8.727, 6.861, 4.483], [6.652, 4.049, 4.711], [8.752, 1.671, 10.163], [6.953, 3.621, 7.974], [10.025, 8.675, 7.602], [6.465, 9.303, 7.229], [3.517, 10.55, 1.654]]}}, "structure_relaxed_by_dft": {"cubic_cell_side_angstrom": 10.483, "positions_angstrom": {"Hf": [[1.593, 8.303, 4.453], [4.283, 5.704, 7.727], [2.285, 5.244, 5.078], [4.798, 1.35, 6.214], [0.731, 9.832, 10.416], [0.337, 2.532, 7.768], [9.901, 3.972, 4.256], [1.63, 1.311, 4.576], [1.4, 2.766, 0.987], [6.233, 9.288, 3.831], [6.908, 6.53, 9.201], [4.004, 3.334, 2.785], [1.264, 5.526, 9.168]], "Mg": [[9.575, 5.711, 6.979], [0.162, 6.866, 2.11], [2.626, 9.797, 6.833], [5.768, 1.154, 9.849], [5.839, 4.01, 0.379], [4.998, 6.709, 4.813], [7.627, 9.301, 10.049]], "N": [[9.022, 5.65, 2.801], [2.074, 9.508, 8.796], [7.752, 8.299, 2.899], [2.999, 8.44, 0.943]], "O": [[7.864, 8.048, 8.363], [4.65, 2.04, 8.154], [10.246, 0.504, 4.175], [2.669, 4.862, 6.998], [5.289, 7.486, 8.185], [1.702, 3.379, 4.544], [0.404, 5.667, 0.477], [8.594, 10.049, 6.57], [10.13, 0.681, 1.202], [0.092, 3.408, 2.426], [4.686, 2.727, 4.703], [8.088, 5.222, 8.2], [10.32, 8.554, 1.222], [6.069, 3.66, 2.719], [6.78, 2.503, 6.238], [0.469, 1.07, 9.121], [7.383, 0.402, 0.753], [3.292, 0.356, 5.211], [6.959, 2.692, 9.732], [3.926, 5.194, 3.775], [9.441, 9.722, 9.431], [5.57, 4.827, 8.975], [5.072, 5.684, 1.207], [2.009, 9.795, 3.247], [7.526, 5.37, 0.376], [9.17, 7.453, 6.263], [2.132, 3.165, 9.459], [6.452, 8.017, 5.425], [0.238, 4.461, 7.844], [10.181, 8.115, 3.808], [6.847, 0.032, 8.682], [4.878, 7.831, 3.055], [0.264, 7.03, 8.382], [5.498, 5.177, 6.224], [0.945, 9.189, 6.129], [4.307, 10.44, 10.209], [8.101, 2.782, 3.982], [10.145, 2.423, 5.763], [1.836, 6.656, 3.182], [8.229, 2.72, 1.297], [0.319, 5.605, 5.152], [8.806, 2.262, 8.037], [10.195, 3.162, 10.264], [2.696, 4.225, 1.517], [2.6, 1.773, 2.755], [6.587, 7.827, 0.266], [6.262, 0.135, 5.548], [7.77, 0.306, 3.565], [2.028, 1.498, 7.019], [3.096, 7.218, 5.53], [4.935, 2.292, 1.099], [5.238, 0.213, 2.731], [8.371, 4.883, 5.465], [6.593, 5.959, 3.886], [4.492, 9.923, 7.398], [3.059, 6.474, 9.25], [2.149, 0.89, 0.492]], "Zr": [[2.87, 1.279, 8.974], [9.245, 4.48, 1.115], [8.454, 1.162, 5.41], [9.456, 9.748, 2.677], [6.858, 6.611, 1.943], [6.856, 1.724, 2.297], [3.515, 6.657, 1.956], [3.72, 8.585, 9.475], [8.465, 6.92, 4.5], [6.519, 4.067, 4.699], [8.868, 1.509, 10.09], [7.103, 3.512, 7.97], [9.932, 8.753, 7.566], [6.489, 9.236, 7.218], [3.487, 10.384, 1.772]]}}, "run_times": ["melt and quench on the learned potential PET-MAD-S 1.6 (with VASP's single points, to correct its pressure), 6 runs (96 to 101 atoms): 6,429 to 9,370 s each on 4 vCPUs (AMD EPYC).", "r²SCAN+rVV10 relaxation in VASP, 6 runs (96 to 101 atoms): 229 to 1,396 s each on 16 vCPUs (AMD EPYC, Intel Xeon).", "r²SCAN response to a field in VASP, 4 runs (96 atoms): 1,296 to 2,192 s each on 16 vCPUs (AMD EPYC).", "r²SCAN+rVV10 force constants in VASP, 4 runs (96 atoms): 437 to 916 s each on 16 vCPUs (AMD EPYC, Intel Xeon).", "r²SCAN+rVV10 elastic constants in VASP, 5 runs (96 to 101 atoms): 882 to 1,302 s each on 16 vCPUs (AMD EPYC, Intel Xeon).", "HSE06 levels in VASP, 4 runs (96 atoms): 218 to 274 s each on 16 vCPUs (AMD EPYC, Intel Xeon).", "r²SCAN optical spectrum in VASP, 4 runs (96 atoms): 549 to 720 s each on 16 vCPUs (AMD EPYC, Intel Xeon).", "r²SCAN+rVV10 elastic constants in VASP, with no result: 809 s on 16 vCPUs (Intel Xeon)."]}